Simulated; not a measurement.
{"material": "amorphous SiO₂/largely crystalline HfO₂ with an oxide layer of 50% Nb and 50% Sn", "family": "dipole layers between amorphous silica and largely crystalline hafnia", "design": {"dopant": "Sn", "codopant": "Nb", "share": 50}, "added_cations_1e14_per_cm2": {"Nb": 3.63, "Sn": 3.63}, "method": "Learned potentials made this structure. NEP89 quenched the two films, and PET-MAD relaxed them, and then, with every mass set to 25 u, melted the middle of the stack at 5000 K, held it at 3200 K for 4.5 ps, cooled it to 1400 K in 9 ps and then to 100 K, and relaxed it. r²SCAN at 500 eV (PAW, Γ point, dipole correction) then relaxed it for up to 12 steps, towards 0.12 eV/Å. Atoms tagged 0 stayed where the potentials put them, and those tagged 2 moved as one body. The undoped stacks' and crystalline oxides' values were calculated beforehand in the DFT code, with the same PAW files. A threshold shift is the vacuum step of a blank, which is the same stack with a layer of HfO₂, less this stack's.", "check_against_measurements": "This method missed its check: for six elements, differences between mean shifts were 0.32 V off, where 0.25 was allowed and predicting no change gives 0.44. That supports a large change's direction, and not its size. The other quantities are unchecked. No measured shift was compared for Nb. No measured shift was compared for Sn.", "limits": "There is no silicon channel, gate metal or fixed charge, and the layer was put at the interface by hand. The potentials have no explicit long-range electrostatics. PET-MAD's energies favour large dipoles more than r²SCAN's do, so it probably exaggerates differences between layers. The slab's free faces can set its gap. The melt's height is fixed by an assumed volume for each oxide, which the added thickness mostly repeats.", "note": "This is one small glass. Its step scatters from glass to glass by 0.6 to 1.2 V, depending on the layer, so only the mean of many is a prediction. A state's shares are as the DFT code divides it among the atoms, and another division would give other shares.", "zero_of_the_shifts": "The blank only adds HfO₂ to HfO₂, which should shift nothing, yet its vacuum step lies 0.26 ± 0.05 V from that of the stack with no layer, for an unknown cause. So the zero of these shifts is unsure by about that much, and those from the blank were mostly more negative than the measured ones. This layer's mean shift is negative from the blank and positive from the stack with no layer, so the calculation doesn't show which way it moves a threshold.", "threshold_shift_of_all_cells_V": {"mean": -0.095, "standard_error": 0.073, "cells": 119, "mean_from_the_stack_with_no_layer": 0.182}, "r2SCAN": {"vacuum_step_hafnia_less_silica_eV": 0.105, "slab_gap_eV": 2.342, "highest_filled_state_shares": {"O": 0.93, "Si": 0.0, "Hf": 0.07, "Sn": 0.0, "Nb": 0.0}, "lowest_empty_state_shares": {"O": 0.55, "Si": 0.03, "Hf": 0.02, "Sn": 0.38, "Nb": 0.02}, "threshold_shift_V": -0.559, "largest_force_left_eV_per_angstrom": 0.062, "dopants": {"Nb": {"effective_coordination_number": 4.77, "oxygen_bond_angstrom": 1.937, "share_of_its_oxygens_on_Si": 0.21, "share_of_its_oxygens_on_Hf": 0.58}, "Sn": {"effective_coordination_number": 5.1, "oxygen_bond_angstrom": 2.016, "share_of_its_oxygens_on_Si": 0.56, "share_of_its_oxygens_on_Hf": 0.39}}, "Si_O_Si_bridges": 40, "oxygens_on_one_Si": 16, "O_O_bonds": 0}, "structure_from_the_learned_potentials": {"cell_angstrom": [10.5, 10.5, 30.0], "elements": "O O Si Si Si O O O Si O O Si O O Si O Si O Si Si O O O O O Si O Si O O O O Si O Si Si O O Si O O O O Si O O O O O O Si O O Si O O O O O O Si O Si O Si Si O O O Si Si O O O O O O O Hf O O Hf O Hf O Hf Hf O Hf O Hf Hf O O Hf O O O Hf O O O O O O Hf O O Hf O O Hf O O Hf O Hf O Hf O Hf Hf Hf O Hf O Hf O O O Hf O O O O O O O O O Hf O O Hf O Sn O O O O Sn O O Nb O O Nb O O O O O O Sn Sn O Nb O Nb O", "tags": "11100011100110011011101000011110000000100010011110101111001111101011100022111121112122111221121122212221122111211111211112212211121212112211111211111111111111111111111111", "positions_angstrom": [[4.276, 9.324, 10.884], [9.325, 1.281, 12.515], [1.541, 6.263, 11.449], [5.177, 0.056, 7.092], [10.236, 8.836, 7.478], [8.065, 0.122, 8.792], [4.792, 7.849, 14.312], [1.852, 10.224, 10.638], [6.83, 5.626, 16.198], [1.141, 4.42, 7.872], [4.697, 5.555, 5.912], [9.346, 2.164, 11.126], [9.976, 0.077, 19.027], [2.021, 5.082, 5.507], [1.091, 3.98, 6.306], [2.294, 4.919, 11.962], [9.152, 10.148, 12.621], [6.965, 6.523, 7.055], [9.308, 10.304, 9.746], [4.922, 4.704, 9.749], [1.179, 6.151, 9.851], [5.476, 10.496, 8.655], [7.94, 6.782, 9.512], [4.266, 1.364, 6.693], [8.49, 2.088, 7.063], [3.159, 6.142, 6.038], [2.283, 10.496, 5.722], [4.935, 0.126, 10.158], [10.02, 3.604, 11.347], [10.076, 1.239, 10.006], [1.871, 2.381, 11.076], [9.384, 10.019, 6.682], [2.674, 8.983, 6.236], [4.204, 9.258, 6.813], [2.622, 1.268, 6.706], [8.585, 3.684, 6.719], [8.774, 4.814, 7.899], [2.877, 6.382, 7.625], [2.27, 1.173, 9.971], [6.706, 0.15, 6.486], [2.934, 7.616, 5.354], [1.292, 8.655, 7.067], [1.162, 1.02, 14.799], [8.154, 0.487, 7.213], [1.854, 2.555, 6.127], [8.903, 9.629, 11.127], [3.445, 2.936, 13.369], [7.658, 9.906, 13.276], [5.595, 5.97, 10.531], [9.471, 7.399, 7.286], [6.388, 2.353, 11.289], [7.084, 4.106, 6.128], [10.249, 9.327, 13.402], [1.001, 2.572, 14.965], [6.938, 7.66, 12.06], [8.063, 5.04, 17.192], [10.009, 3.853, 5.872], [5.543, 4.683, 8.275], [3.316, 4.741, 9.517], [5.382, 3.396, 10.599], [7.087, 6.517, 10.918], [6.074, 0.749, 11.127], [2.778, 9.23, 11.577], [2.164, 1.002, 8.265], [2.22, 3.337, 12.412], [2.068, 5.464, 8.688], [10.334, 3.048, 16.085], [3.861, 1.306, 10.098], [6.47, 2.519, 12.896], [8.352, 6.4, 7.918], [6.032, 5.204, 6.802], [10.206, 9.215, 9.059], [9.358, 3.379, 23.002], [1.852, 10.24, 22.383], [10.177, 1.826, 20.938], [6.444, 4.181, 15.475], [5.238, 1.618, 15.382], [4.556, 6.931, 19.334], [3.295, 8.64, 22.832], [3.999, 5.36, 14.9], [7.612, 4.399, 20.744], [8.727, 1.608, 19.23], [9.937, 8.724, 24.646], [5.868, 3.693, 21.76], [1.883, 1.645, 24.308], [3.064, 1.604, 22.645], [3.807, 2.069, 19.233], [5.062, 5.763, 21.794], [1.073, 4.408, 17.288], [4.112, 3.422, 22.798], [8.669, 1.461, 22.797], [0.795, 0.046, 20.599], [7.584, 10.182, 18.284], [6.793, 4.796, 23.542], [6.021, 0.059, 21.698], [2.459, 10.383, 19.28], [9.749, 7.074, 22.761], [7.195, 7.787, 24.573], [5.92, 6.66, 23.621], [5.506, 6.092, 17.013], [9.863, 10.215, 22.506], [1.488, 3.596, 22.508], [1.964, 8.692, 24.462], [6.755, 2.214, 22.729], [8.863, 4.269, 14.25], [0.609, 6.966, 24.222], [1.706, 6.855, 22.523], [2.211, 1.863, 20.774], [6.031, 7.419, 20.663], [2.856, 8.245, 20.865], [1.875, 5.071, 24.531], [4.256, 3.403, 15.281], [7.979, 1.408, 15.374], [0.373, 5.745, 18.777], [8.782, 5.236, 19.331], [4.77, 1.552, 20.973], [8.702, 5.283, 22.763], [0.567, 9.191, 16.26], [0.922, 3.58, 20.479], [2.212, 3.277, 15.822], [1.243, 6.909, 20.437], [3.006, 5.216, 22.822], [0.495, 3.428, 24.202], [4.76, 0.695, 18.121], [8.365, 8.583, 23.168], [9.879, 1.463, 24.49], [8.702, 8.857, 19.33], [10.067, 5.253, 21.013], [9.49, 7.779, 17.804], [7.362, 10.377, 23.166], [4.248, 5.14, 18.421], [9.899, 5.254, 24.543], [7.546, 9.017, 21.003], [5.379, 8.431, 22.384], [7.416, 6.859, 22.178], [10.478, 8.557, 20.45], [3.925, 6.807, 23.883], [4.29, 0.064, 23.07], [6.341, 9.771, 15.349], [2.092, 3.354, 18.763], [6.384, 0.608, 17.019], [4.811, 3.79, 19.848], [4.382, 3.39, 17.343], [0.671, 10.313, 24.096], [2.707, 5.712, 17.261], [8.263, 3.259, 16.006], [0.887, 3.337, 13.491], [7.663, 6.953, 19.43], [7.508, 2.282, 17.703], [7.856, 2.522, 10.626], [1.377, 9.576, 14.505], [0.325, 5.924, 16.145], [7.929, 5.354, 11.757], [9.469, 4.838, 12.655], [1.872, 7.814, 18.623], [7.388, 6.761, 15.179], [3.64, 8.899, 18.972], [0.164, 6.28, 12.368], [2.316, 7.668, 11.597], [5.198, 9.31, 20.023], [9.816, 3.42, 18.88], [7.629, 1.122, 20.723], [3.99, 8.457, 17.169], [6.576, 0.946, 14.072], [6.7, 8.191, 13.999], [2.759, 9.765, 13.099], [3.825, 7.046, 15.656], [2.354, 5.17, 20.728], [0.649, 7.506, 17.093], [2.171, 7.687, 15.121]]}, "structure_after_r2SCAN": {"cell_angstrom": [10.5, 10.5, 30.0], "elements": "O O Si Si Si O O O Si O O Si O O Si O Si O Si Si O O O O O Si O Si O O O O Si O Si Si O O Si O O O O Si O O O O O O Si O O Si O O O O O O Si O Si O Si Si O O O Si Si O O O O O O O Hf O O Hf O Hf O Hf Hf O Hf O Hf Hf O O Hf O O O Hf O O O O O O Hf O O Hf O O Hf O O Hf O Hf O Hf O Hf Hf Hf O Hf O Hf O O O Hf O O O O O O O O O Hf O O Hf O Sn O O O O Sn O O Nb O O Nb O O O O O O Sn Sn O Nb O Nb O", "tags": "11100011100110011011101000011110000000100010011110101111001111101011100022111121112122111221121122212221122111211111211112212211121212112211111211111111111111111111111111", "positions_angstrom": [[4.264, 9.439, 10.88], [9.308, 1.474, 12.348], [1.485, 6.448, 11.357], [5.177, 0.056, 7.092], [10.236, 8.836, 7.478], [8.065, 0.122, 8.792], [4.672, 8.078, 14.072], [1.827, 10.357, 10.619], [6.629, 5.933, 15.997], [1.141, 4.42, 7.872], [4.697, 5.555, 5.912], [9.324, 2.291, 10.92], [9.954, 0.543, 18.68], [2.021, 5.082, 5.507], [1.091, 3.98, 6.306], [2.247, 5.11, 11.845], [9.146, 10.351, 12.574], [6.965, 6.523, 7.055], [9.342, 10.348, 9.714], [4.899, 4.805, 9.726], [1.176, 6.278, 9.756], [5.476, 10.496, 8.655], [7.923, 6.873, 9.454], [4.266, 1.364, 6.693], [8.49, 2.088, 7.063], [3.159, 6.142, 6.038], [2.283, 10.496, 5.722], [4.924, 0.224, 10.145], [9.931, 3.762, 11.096], [10.09, 1.312, 9.866], [1.822, 2.548, 10.927], [9.384, 10.019, 6.682], [2.674, 8.983, 6.236], [4.204, 9.258, 6.813], [2.622, 1.268, 6.706], [8.585, 3.684, 6.719], [8.774, 4.814, 7.899], [2.877, 6.382, 7.625], [2.26, 1.279, 9.933], [6.706, 0.15, 6.486], [2.934, 7.616, 5.354], [1.292, 8.655, 7.067], [1.131, 1.326, 14.53], [8.154, 0.487, 7.213], [1.854, 2.555, 6.127], [8.964, 9.725, 11.114], [3.348, 3.106, 13.207], [7.636, 10.12, 13.172], [5.532, 6.12, 10.439], [9.471, 7.399, 7.286], [6.427, 2.498, 11.159], [7.084, 4.106, 6.128], [10.228, 9.562, 13.402], [0.877, 2.849, 14.748], [6.884, 7.845, 11.918], [7.882, 5.365, 16.964], [10.009, 3.853, 5.872], [5.543, 4.683, 8.275], [3.296, 4.756, 9.508], [5.358, 3.513, 10.565], [7.028, 6.66, 10.834], [6.036, 0.89, 11.13], [2.762, 9.376, 11.554], [2.164, 1.002, 8.265], [2.15, 3.526, 12.25], [2.068, 5.464, 8.688], [10.175, 3.279, 15.825], [3.854, 1.409, 10.056], [6.639, 2.76, 12.728], [8.352, 6.4, 7.918], [6.032, 5.204, 6.802], [10.206, 9.215, 9.059], [9.382, 3.852, 22.62], [1.876, 10.713, 22.001], [10.146, 2.318, 20.553], [6.294, 4.493, 15.234], [5.13, 1.921, 15.114], [4.508, 7.322, 18.993], [3.318, 9.113, 22.45], [3.846, 5.605, 14.579], [7.645, 4.868, 20.385], [8.702, 2.054, 18.875], [9.96, 9.197, 24.265], [5.911, 4.182, 21.423], [1.907, 2.118, 23.926], [3.088, 2.077, 22.263], [3.746, 2.412, 18.878], [5.065, 6.233, 21.426], [0.867, 4.721, 16.967], [4.136, 3.895, 22.416], [8.693, 1.934, 22.415], [0.792, 0.512, 20.231], [7.58, 10.577, 17.945], [6.817, 5.269, 23.16], [6.032, 0.476, 21.318], [2.418, 10.859, 18.911], [9.773, 7.547, 22.379], [7.219, 8.26, 24.191], [5.944, 7.133, 23.24], [5.26, 6.387, 16.725], [9.887, 10.688, 22.125], [1.511, 4.069, 22.126], [1.988, 9.165, 24.08], [6.779, 2.692, 22.351], [8.779, 4.537, 14.065], [0.633, 7.439, 23.84], [1.73, 7.329, 22.141], [2.17, 2.327, 20.413], [6.02, 7.859, 20.272], [2.864, 8.739, 20.507], [1.899, 5.544, 24.149], [4.14, 3.698, 15.123], [7.85, 1.691, 15.16], [0.32, 6.248, 18.427], [8.748, 5.717, 18.946], [4.707, 1.884, 20.575], [8.726, 5.757, 22.381], [0.743, 9.612, 16.244], [0.88, 4.029, 20.153], [2.056, 3.606, 15.589], [1.217, 7.4, 20.106], [3.03, 5.69, 22.441], [0.518, 3.901, 23.82], [4.646, 0.956, 17.795], [8.389, 9.056, 22.786], [9.902, 1.936, 24.108], [8.738, 9.275, 18.937], [10.098, 5.695, 20.649], [9.486, 8.18, 17.413], [7.386, 10.85, 22.784], [3.873, 5.513, 18.385], [9.923, 5.727, 24.161], [7.57, 9.47, 20.612], [5.403, 8.905, 22.003], [7.43, 7.328, 21.795], [10.476, 9.026, 20.086], [3.948, 7.28, 23.501], [4.314, 0.537, 22.688], [6.177, 10.044, 15.128], [2.074, 3.889, 18.469], [6.31, 0.92, 16.749], [4.794, 4.166, 19.558], [4.218, 3.717, 17.143], [0.694, 10.786, 23.714], [2.517, 6.123, 16.915], [8.1, 3.573, 15.742], [0.756, 3.597, 13.26], [7.646, 7.405, 19.045], [7.36, 2.666, 17.434], [7.83, 2.568, 10.359], [1.384, 9.879, 14.432], [0.133, 6.194, 15.846], [7.855, 5.484, 11.64], [9.443, 4.982, 12.466], [1.894, 8.205, 18.331], [7.268, 7.055, 15.01], [3.625, 9.355, 18.579], [0.08, 6.466, 12.21], [2.266, 7.835, 11.548], [5.223, 9.696, 19.61], [9.823, 3.893, 18.464], [7.61, 1.576, 20.347], [3.923, 8.819, 16.812], [6.468, 1.172, 13.853], [6.576, 8.444, 13.824], [2.772, 9.972, 13.042], [3.702, 7.246, 15.423], [2.442, 5.674, 20.25], [0.685, 7.766, 16.799], [1.984, 7.908, 14.951]]}, "run_times": ["melt and quench of 2 cells with the learned potential PET-MAD, 64 runs (170 atoms): 2,131 to 8,545 s each on 4 vCPUs (AMD EPYC, Intel Xeon).", "r²SCAN relaxation, 128 runs (170 atoms): 104 to 881 s each on 16 vCPUs (AMD EPYC, Intel Xeon).", "HSE06 single point, 3 runs (170 atoms): 659 to 1,040 s each on 16 vCPUs (AMD EPYC, Intel Xeon)."]}